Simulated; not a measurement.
{"formula": "HfNiCuAl", "space_group": "P6_3mc", "property": "orbital make-up of the electronic states", "method": {"name": "r²SCAN, with Löwdin's projections of the states", "program": "our DFT code", "known_error": "In our tests on 61 crystals, our DFT code and VASP agreed within 0.05 eV on a centre and 1 point on a share nine times in ten, but another choice of orbitals often changes a share by 10 to 60% of itself, and typically moves a centre by 0.1 eV, or by 0.3 for an early metal's d and 0.7 for a metal's p."}, "notes": ["Our DFT code projects the states on free atoms' orbitals, made orthogonal by Löwdin's method, and our own script averages over energy, so counts and shares are approximate.", "A shell's centre is the mean energy of the middle 80% of its filled states, over all its element's atoms, and its marks are the means around their 10% and 90% points. Its count includes its share of the bonds, so a formally empty shell has one too.", "Energies are from the Fermi level, and states are counted down to −12 eV, or −17 for Hf 5d and Al 3p. A shell may have gaps between its marks, so its centre is a mean and needn't be a level. Weight in a distant band can pull a mark far out, and the centre too.", "Densities of states are of both spins, and are converged to about 5%, except beside narrow peaks and in dips. Those at the Fermi level are averaged over about 0.1 eV, so beside a steep edge they take in its tail.", "The rest of the states lies in shells that aren't named, such as most elements' outer s, or in no orbital, as between the atoms. Most metals' empty p shells aren't projected on, so their neighbours' counts and shares take in part of that weight.", "These states are calculated without spin–orbit coupling, which would split Hf 5d."], "values": {"filled_shells": {"Hf 5d": {"electrons_per_atom": 3.2, "centre_eV": -2.65, "lower_mark_eV": -5.7, "upper_mark_eV": -0.5}, "Ni 3d": {"electrons_per_atom": 8.8, "centre_eV": -2.31, "lower_mark_eV": -3.7, "upper_mark_eV": -1.4}, "Cu 3d": {"electrons_per_atom": 9.6, "centre_eV": -3.86, "lower_mark_eV": -4.7, "upper_mark_eV": -2.5}, "Al 3p": {"electrons_per_atom": 2.6, "centre_eV": -3.21, "lower_mark_eV": -6.4, "upper_mark_eV": -0.6}}, "states_at_the_fermi_level_per_eV_per_atom": 0.6, "mean_states_per_eV_per_atom_in_ranges_from_the_fermi_level": {"−1.5 to 0 eV": 0.56, "−0.3 to 0 eV": 0.4, "0 to 0.3 eV": 0.51, "0 to 1.5 eV": 0.34}, "shares_at_the_fermi_level_percent": {"Hf 5d": 42, "Ni 3d": 27, "Al 3p": 17, "Cu 3d": 7, "the rest": 8}, "states_at_the_fermi_level_per_eV_per_atom_of_its_element": {"Hf 5d": 1.0, "Ni 3d": 0.64, "Cu 3d": 0.17, "Al 3p": 0.4}}, "structure": {"cell": {"a": 4.124, "c": 7.917}, "sites": [["Hf", "2b", "1/3", "2/3", 0], ["Ni", "2b", "1/3", "2/3", 0.3354], ["Cu", "2b", "1/3", "2/3", 0.6656], ["Al", "2a", 0, 0, 0.2645]], "relaxed_in": "r²SCAN", "starting_structure": "a calculated one from the Open Quantum Materials Database"}, "ground_state": {"method": "r²SCAN", "program": "our DFT code", "energy_above_hull_meV_per_atom": 10, "magnetic_order": "none"}, "notes_on_the_results": {"notes": ["Within 1.5 eV of the Fermi level the density of states, per eV and atom and averaged over about 0.1 eV, is highest (0.72) at −0.85 eV. Within 1.5 eV of the Fermi level it is lowest (0.22) at +1.05 eV."]}, "run_times": {"this_property": ["Our DFT code, r²SCAN single point with density of states (8 atoms, 500 k-points, 2,916-point k-mesh for the density of states): 2.1 min on 4 vCPUs (Intel Xeon)."]}}